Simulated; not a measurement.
{"formula": "SrMoO4", "space_group": "I4_1/a", "property": "the cohesive energy", "method": {"name": "diffusion Monte Carlo on cohesion, starting from the crystal as relaxed in r²SCAN", "program": "QMCPACK 4.4.0; Quantum ESPRESSO 7.5", "as_run": ["QMCPACK calculated the energy by diffusion Monte Carlo, with the nodes of LDA's orbitals, for the structure that r²SCAN relaxed, and moved no atom."], "by_quantity": ["cohesive energy: diffusion Monte Carlo"], "in_general": "Fixed-node diffusion Monte Carlo on LDA's orbitals with ccECP pseudopotentials, extrapolated from two supercells and two time steps, without vibrations or spin–orbit coupling. In our tests this set-up missed twelve simple crystals' measurements without zero-point energy (Goldzak et al., 2022) by 0.05 eV per atom on average and 0.12 at most. r²SCAN's average was 0.06. This set-up missed some compounds of Ti or later groups' metals by up to 0.8. Quantum ESPRESSO gives the crystal's orbitals and size corrections, and QMCPACK its energy. The free atoms are QMCPACK's on PySCF's orbitals, or PySCF's alone for H, Li, Be, Na and Mg. Our own scripts extrapolate the energies.", "caveats": ["In our tests, compounds of Nb, Mo, Rh, Pd, W and Pt were bound too weakly, by up to 1.5 eV for each such atom, so the cohesive energy of SrMoO₄ may be up to 0.25 eV per atom too low, beyond its error.", "The error is that of the walks' statistics and of the extrapolation from two supercells to an endless crystal, with an allowance for the fixed nodes and the pseudopotentials. That allowance, 0.06 eV per atom, mostly cancels between two forms of one formula. But a run scatters by about 0.02, or about its statistical error where that is larger, and such scatter doesn't cancel."]}, "notes": ["QMCPACK calculated the energy by diffusion Monte Carlo, with the nodes of LDA's orbitals, for the structure that r²SCAN relaxed, and moved no atom.", "The error is that of the walks' statistics and of the extrapolation from two supercells to an endless crystal, with an allowance for the fixed nodes and the pseudopotentials. That allowance, 0.06 eV per atom, mostly cancels between two forms of one formula. But a run scatters by about 0.02, or about its statistical error where that is larger, and such scatter doesn't cancel. The statistical error is a chosen aim, which longer walks would lower."], "caution": "Some of these results are doubtful; see the notes after them.", "structure": {"origin_choice": 2, "cell": {"a": 5.411, "c": 11.987}, "sites": [["Sr", "4a", 0, 0.25, 0.125], ["Mo", "4b", 0, 0.25, 0.625], ["O", "16f", 0.138, 0.0137, 0.7065]], "relaxed_in": "r²SCAN", "starting_structure": "a measured one from the Crystallography Open Database"}, "values": {"cohesive_energy_by_diffusion_Monte_Carlo_in_eV_per_atom": 5.76, "correction_by_diffusion_Monte_Carlo_to_the_cohesive_energy_in_eV_per_atom": null}, "notes_on_the_results": {"notes": ["Cohesive energy by diffusion Monte Carlo: 5.76 ± 0.09 eV per atom, from free atoms with the same pseudopotentials, without zero-point motion.", "r²SCAN itself gives 5.90 eV per atom. The difference, −0.14, doesn't count as a correction, since this set-up may have a larger error for such a compound.", "The walks were in supercells of 12 and 36 atoms at a time step of 0.025 Ha⁻¹, and in the smaller at 0.05 too. Their cohesive energies were first corrected in LDA, by −0.019 and −0.011 eV per atom for their k-points, and by −0.614 and −0.205 for their size, after Kwee, Zhang and Krakauer (2008). The extrapolation to an endless crystal then changes the larger's by +0.039, and that to no time step by −0.038. The walks' statistics alone give an error of 0.051. In our tests, compounds of Nb, Mo, Rh, Pd, W and Pt were bound too weakly, by up to 1.5 eV for each such atom, so the cohesive energy of SrMoO₄ may be up to 0.25 eV per atom too low, beyond its error."], "on_the_method": {"uncertainty_of_the_calculation": {"cohesive energy": "0.09 eV per atom"}}}, "run_times": {"this_calculation": ["Quantum ESPRESSO, LDA ground states without and with the KZK finite-size correction (12 atoms, 4×4×4 k-mesh, 420 Ry cutoff): 7.3 min on 16 vCPUs (AMD EPYC)."]}}